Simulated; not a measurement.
{"step": "ZnCl2* → ZnCl* + Cl*", "covered_by": "Zn*, 12 in the cell, or 11.9 a nm²", "face": "Rh(111)", "about": "Part of a network of reactions for the thermal atomic layer deposition of Rh on itself. The slab was cut from the crystal at rev-vdW-DF2's lattice (a = 3.811 Å), and is 6.6 Å thick, with its lowest 50% of atoms held. In rev-vdW-DF2's tests of this slab with Cl, CO and an adatom, a finer k-mesh than the energies' moved an energy of adsorption by up to 0.01 eV (0.6%), a wider cell (where the site was the same) by 0.04 eV (2.1%), and more held layers by 0.06 eV (3.0%), where the percentages are of those energies' mean size. The clean slab has no moment in rev-vdW-DF2, but r²SCAN+rVV10 has a magnetic state that is 3 meV an atom lower, which isn't used.", "method": "Plane-wave PAW DFT in our DFT code. rev-vdW-DF2 made the structures and vibrations, from starts that learned potentials proposed, and r²SCAN+rVV10, optB88-vdW and RPBE are single points on those structures. optB88-vdW is close kin to rev-vdW-DF2, so their agreement shows little. RPBE has no dispersion, so it binds large fragments too weakly, to the slab and to each other. A star marks what is adsorbed. Energies are electronic, with no zero-point energy unless they say so. PET-MAD ran with D3 dispersion. The slab is Rh64, with its lowest 32 atoms held, in a cell of 1.01 nm² by 22.5 Å, with a dipole correction. Its k-mesh is 2×2 shifted for structures and 3×3 shifted for energies, which are extrapolated from a Gaussian smearing of 0.2 eV. Each energy had a search for lower electronic states. rev-vdW-DF2's also tested for a magnet, and the other methods have spin only where it found one. In a bond or a structure the slab's atoms are marked (s) and the layer's (l), and z is from the slab's highest atom under the layer alone. Atoms count as bonded within 1.22 times the sum of their covalent radii plus 0.1 Å, and hollows of different stacking aren't told apart. Wavenumbers are with the slab held still, so by the reduced mass the stretch of a bond to one of its atoms is too low, by up to about half where that atom is much the lighter. The layer is held still too, so the stretch of a heavy atom's bond to one of its light atoms can be several times too low. The layer serves as the surface. Its atoms stay near their places in the lowest arrangement found in which all touch the slab, and none of the slab's moves by over about 1.8 Å. Each energy is taken against that layer alone. Whatever the equation names is added to the whole layer. Whether such a layer would form, or last at a process's temperature, isn't tested here. Each reactant and product is at its lowest found, in a cell of its own with the whole layer.", "the_layer_alone_in_rev-vdW-DF2": {"copies_by_their_bonds": {"Zn to 3 Rh": 12}, "contacts_of_bonding_length_between_copies": {"Zn–Zn": 29}}, "search": "The learned potential PET-MAD began 18 scans and 40 guesses with the bonds half made, and refined the lowest. DFT tried 4 of its lowest paths, and a lower one may exist. Moves between sites are taken to be faster than the step.", "known_errors": ["Against 15 barriers of small molecules on Ru, Rh, Ir and NiAl, derived from measurements (three are those of functionals that match molecular beams, one of them RPBE), the mean absolute error was 0.41 eV (46% of the mean size) in rev-vdW-DF2, 0.50 (55%) in r²SCAN+rVV10, 0.35 (39%) in optB88-vdW and 0.16 (18%) in RPBE. On average rev-vdW-DF2 put the 7 from the gas 0.56 eV (77%) too low, the 5 splittings on the surface 0.29 eV (31%) too low and the 3 recombinations 0.28 eV (22%) too high. In rev-vdW-DF2, 29 differences between them of over 0.2 eV (0.87 on average) were 58% off, and 86% had the right sign. So rev-vdW-DF2 missed our pass mark (0.2 eV and 25%, with differences under 50% off and 85% right in sign). RPBE met it. Trends between faces are barely tested. No measured case had a halogen, a precursor or a large ligand, or was on Mo or a silicide.", "In all 26 whole reactions that were checked against tabulated enthalpies (of metal halides, carbonyls and RuO₄), all four methods put the way from the gaseous precursor to the film too far uphill, by a mean 1.6 to 1.9 eV a molecule (47% to 57% of the mean size). Their spread doesn't show this error, and how it's shared among the steps is unknown.", "That check is of clean faces. Among spectators only two values were checked, water's binding among O on Ru and CO's barrier to burning among O on Rh (with 0.44 of a layer, against the measured 0.5), and the mean absolute error was 0.18 eV (20% of the mean size) in rev-vdW-DF2, 0.33 (37%) in r²SCAN+rVV10, 0.18 (21%) in optB88-vdW and 0.27 (30%) in RPBE. These are too few for a pass.", "A lower arrangement may exist. A fragment that is no step's reactant has seldom had such a start.", "Of 161 random states and tops on covered faces, a search twice as long from another seed found one lower by over 0.1 eV for 29 (18%), by 1.12 eV at most, and only a higher one for 25. It found one for 1 of the 2 that had none.", "In 14 random cases with no spin in the narrower cells, VASP's r²SCAN+rVV10 gave the saddles' heights over their two ends within 0.008 eV of this program's on average (1.0% of their mean size), and 0.04 eV at worst."], "outcome": "The top is a saddle that was converged on DFT's forces, with a negative curvature along its mode. DFT relaxations from its two sides gave the structures before and after it. Those could stop at 0.05 eV/Å, so either may be a shelf and no true minimum.", "top_above_the_reactants_eV": {"covered": {"rev-vdW-DF2": 0.01, "r²SCAN+rVV10": 0.01, "optB88-vdW": 0.01, "RPBE": 0.0, "range": "0.01 eV, of values near zero (0.00 eV without RPBE)"}}, "top_above_the_free_molecule_eV": {"covered": {"rev-vdW-DF2": -2.88, "r²SCAN+rVV10": -3.39, "optB88-vdW": -2.94, "RPBE": -1.73, "range": "1.66 eV, 61% of their mean size (0.51 eV without RPBE)", "signs": "agree"}, "clean": {"rev-vdW-DF2": -1.74, "r²SCAN+rVV10": -2.11, "optB88-vdW": -1.76, "RPBE": -0.48}}, "top_above_the_products_eV": {"covered": {"rev-vdW-DF2": 0.11, "r²SCAN+rVV10": -0.09, "optB88-vdW": 0.17, "RPBE": 0.15, "range": "0.26 eV, 200% of their mean size (0.26 eV without RPBE)"}, "clean": {"rev-vdW-DF2": 0.47, "r²SCAN+rVV10": 0.47, "optB88-vdW": 0.42, "RPBE": 0.74}}, "reaction_energy_eV": {"covered": {"rev-vdW-DF2": -0.1, "r²SCAN+rVV10": 0.1, "optB88-vdW": -0.16, "RPBE": -0.14, "range": "0.26 eV, 208% of their mean size (0.26 eV without RPBE)", "signs": "differ"}}, "rise_of_the_top_from_the_clean_face_eV": {"rev-vdW-DF2": -1.14, "r²SCAN+rVV10": -1.28, "optB88-vdW": -1.17, "RPBE": -1.25, "range": "0.14 eV, 12% of their mean size (0.14 eV without RPBE)", "signs": "agree"}, "rates": {"about": "By transition-state theory, at kT/h over the highest in free energy of the top and the two sides, with no tunnelling, diffusion or count of equivalent paths. Where two fragments meet, a constant is per site, and is to be multiplied by both coverages. The adsorbate's atoms vibrate harmonically on a rigid slab, with imaginary modes and those under 50 cm⁻¹ raised to that, which understates the entropy of what is loosely bound. They leave out the layer's own vibrations and the entropy of its arrangements.", "°C": [200, 300, 400], "forward": {"rev-vdW-DF2_zero_point_change_to_the_top_eV": 0.0, "rev-vdW-DF2_prefactor_over_the_top_at_300_°C_per_s": "1.8e+12", "log10_rate_constant_per_s": {"rev-vdW-DF2": [12.2, 12.2, 12.2], "r²SCAN+rVV10": [11.8, 12.1, 12.2], "optB88-vdW": [12.2, 12.2, 12.2], "RPBE": [12.2, 12.2, 12.3], "range": [0.4, 0.1, 0.1], "range_without_RPBE": [0.4, 0.1, 0.0]}}, "backward": {"rev-vdW-DF2_zero_point_change_to_the_top_eV": 0.0, "rev-vdW-DF2_prefactor_over_the_top_at_300_°C_per_s": "2.2e+12", "log10_rate_constant_per_s": {"rev-vdW-DF2": [11.2, 11.4, 11.6], "r²SCAN+rVV10": [13.0, 13.1, 13.1], "optB88-vdW": [10.6, 10.9, 11.1], "RPBE": [10.8, 11.1, 11.3], "range": [2.4, 2.2, 2.0], "range_without_RPBE": [2.4, 2.2, 2.0]}}, "from_the_gas": {"about": "Of an ideal gas that is trapped at every collision, and then either leaves or takes this step, on 15 sites a nm².", "collisions_per_site_and_s_at_10_Pa": [6900.0, 6300.0, 5800.0], "log10_chance_per_collision": {"rev-vdW-DF2": [0.0, 0.0, 0.0], "r²SCAN+rVV10": [0.0, 0.0, 0.0], "optB88-vdW": [0.0, 0.0, 0.0], "RPBE": [0.0, 0.0, 0.0], "range": [0.0, 0.0, 0.0], "range_without_RPBE": [0.0, 0.0, 0.0]}}}, "in_rev-vdW-DF2": {"apart": {"ZnCl2*": "Zn to 3 Rh; Cl to 1 Zn (×2)", "ZnCl*": "Zn to 3 Rh and 2 Zn; Cl to 1 Zn", "Cl*": "Cl to 2 Zn"}, "along_the_path": {"before": {"eV_against_the_top_on_the_structures_mesh": -0.01, "parting_Zn1–Cl2_Å": 2.51, "bonded": "Zn to 3 Rh; Cl to 1 Zn (×2)"}, "top": {"eV_against_the_top_on_the_structures_mesh": 0.0, "parting_Zn1–Cl2_Å": 2.71, "bonded": "Zn to 3 Rh and 2 Zn; Cl to 1 Zn (×2)"}, "after": {"eV_against_the_top_on_the_structures_mesh": -0.12, "parting_Zn1–Cl2_Å": 3.61, "bonded": "Zn to 3 Rh and 2 Zn; Cl to 2 Zn; Cl to 1 Zn"}}, "at_the_top": {"bonds_to_the_slab_Å": {"Zn1–Rh(s)": [2.54, 2.64, 2.67], "Zn1–Zn(l)": [2.94, 2.97], "Cl2–Zn(l)": [2.25], "Cl3–Zn(l)": [2.33]}, "own_bonds_Å": {"Zn1–Cl2": 2.71, "Zn1–Cl3": 2.37}, "bader_charge_e": -0.54, "bader_charges_e": {"Zn1": 0.61, "Cl2": -0.58, "Cl3": -0.57}, "work_function_eV": {"the_layer_alone": 4.59, "with_it": 5.03}, "wavenumbers_cm-1": "21i 55 67 77 89 140 186 244 256", "structure_Å": "Zn1 0.00 0.00 2.10; Cl2 1.39 -1.43 3.94; Cl3 -1.38 0.78 3.86; Rh(s) 1.26 0.72 0.01; Rh(s) -0.09 -1.61 0.02; Rh(s) -1.41 0.70 -0.05; Zn(l) 2.56 1.51 2.06; Zn(l) 1.34 -2.62 2.03; Zn(l) -2.72 1.48 2.08"}}, "notes": ["Where a top lies below the reactants or the products, the barrier is only the rise to the higher of those."], "doubts": ["Some of these results are doubtful; see the notes after them."], "notes_on_the_results": {"doubts": ["ZnCl2* moves an atom of the slab or the layer by 1.26 Å, so it doesn't simply lie on the face as that was cut.", "In rev-vdW-DF2 2 of 5 starts of ZnCl2* didn't stay as they were. The lowest of those became ZnCl* + Cl*, 0.06 eV above the given state, which may be short-lived.", "ZnCl* moves an atom of the slab or the layer by 1.37 Å, so it doesn't simply lie on the face as that was cut.", "Cl* moves an atom of the slab or the layer by 1.39 Å, so it doesn't simply lie on the face as that was cut.", "The top moves an atom of the slab or the layer by 1.3 Å, so it doesn't simply lie on the face as that was cut."]}, "run_times": ["a search for a fragment's layers with the learned potential PET-MAD (84 atoms): 1,088 s on 16 vCPUs (AMD EPYC).", "anneals by molecular dynamics, and relaxations with a learned potential, and not DFT (76 atoms): 107 s on one shared H100.", "relaxations with a learned potential, and not DFT (76 atoms): 2 s on one shared H100.", "rev-vdW-DF2 relaxation of a slab in our DFT code, 5 runs (76 atoms): 39 to 97 s each on 16 vCPUs (AMD EPYC).", "rev-vdW-DF2 single point on a slab in our DFT code, with a search for lower electronic states, 3 runs (76 to 79 atoms): 20 to 347 s each on 16 vCPUs (AMD EPYC).", "a search for a fragment's poses with the learned potential PET-MAD (79 atoms): 557 s on 16 vCPUs (Intel Xeon).", "a search for a step's saddles with the learned potential PET-MAD (79 atoms): 796 s on 16 vCPUs (AMD EPYC).", "rev-vdW-DF2 search for a saddle and its ends in our DFT code, with the learned potential PET-MAD choosing the steps (79 atoms): 477 s on 16 vCPUs (AMD EPYC).", "r²SCAN+rVV10 single point on a slab in our DFT code, with a search for lower electronic states, 2 runs (76 to 79 atoms): 129 to 374 s each on 16 vCPUs (AMD EPYC, Intel Xeon).", "optB88-vdW single point on a slab in our DFT code, with a search for lower electronic states, 2 runs (76 to 79 atoms): 63 to 79 s each on 16 vCPUs (AMD EPYC).", "RPBE single point on a slab in our DFT code, with a search for lower electronic states, 2 runs (76 to 79 atoms): 34 to 57 s each on 16 vCPUs (AMD EPYC).", "rev-vdW-DF2 force constants of an adsorbate by finite differences in our DFT code (79 atoms): 297 s on 16 vCPUs (Intel Xeon)."]}